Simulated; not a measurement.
{"formula": "KNa2InCl4", "space_group": "P2/m", "property": "spin–orbit splittings at the band edges", "method": {"name": "r²SCAN with spin–orbit coupling", "program": "dft", "known_error": "In our tests on 11 semiconductors with no atom heavier than tellurium, r²SCAN's split-off energies were typically 5% under the measured ones (in Carrier and Wei, arXiv:cond-mat/0403409), while its gaps are usually too narrow, and its spin splittings have had only one test against measurement (Sakano et al., arXiv:1205.3005)."}, "notes": ["The bands, and so the gap, were made self-consistent with spin–orbit coupling, with no atom moved.", "The crystal has an inversion, which with time reversal keeps every level twofold, so no band's spins are split.", "Coordinates of k are in the reciprocal axes of the conventional cell.", "The remaining notes are on the crystal's structure and ground state.", "The gap of a halide in r²SCAN+rVV10 is typically 25 to 35% too narrow, by our tests."], "structure": {"cell": {"a": 7.133, "b": 4.109, "c": 7.47, "beta": 108.42}, "sites": [["K", "1a", 0, 0, 0], ["Na", "1f", 0, 0.5, 0.5], ["Na", "1g", 0.5, 0, 0.5], ["In", "1e", 0.5, 0.5, 0], ["Cl", "2m", 0.2347, 0, 0.7135], ["Cl", "2n", 0.258, 0.5, 0.2814]], "relaxed_in": "r²SCAN+rVV10", "starting_structure": "a calculated one from the Alexandria database"}, "values": {"r²SCAN_gap_without_the_coupling_eV": 3.15, "r²SCAN_gap_with_the_coupling_eV": 3.12, "valence_top_at": "zone-boundary point k = (0, 0.5, 0)", "conduction_bottom_at": "zone-boundary point k = (0.5, 0.5, −0.5)", "valence_spin_splitting_meV": 0, "valence_spin_splitting_coefficient_α_eV_Å": 0, "conduction_spin_splitting_meV": 0, "conduction_spin_splitting_coefficient_α_eV_Å": 0}, "ground_state": {"method": "r²SCAN+rVV10", "program": "dft", "energy_above_hull_meV_per_atom": 57, "magnetic_order": "none"}, "notes_on_the_results": {"notes": ["Without the coupling, neither edge is a threefold level that lies clear of the other bands, so no split-off energy is given."]}, "run_times": {"this_property": ["r²SCAN single point, 2 runs (8 atoms): 6 s (50 k-points) and 21 s (200 k-points) on 4 vCPUs (Intel Xeon).", "r²SCAN single point with band energies, 2 runs (8 atoms, 50 k-points): 11 s (bands at 49 k-points) and 23 s (bands at 115 k-points) on 4 vCPUs (Intel Xeon).", "r²SCAN+SOC single point with band energies (8 atoms, 50 k-points, with a search for the band edges over many further k-points): 15 s on 16 vCPUs (Intel Xeon).", "Together these used 8.1 vCPU-minutes."]}}